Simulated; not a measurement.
{"formula": "Bi2Te2BrCl", "space_group": "P3m1", "property": "orbital make-up of the electronic states", "method": {"name": "r²SCAN+rVV10, with Löwdin's projections of the states", "program": "our DFT code", "known_error": "In our tests on 61 crystals, our DFT code and VASP agreed within 0.05 eV on a centre and 1 point on a share nine times in ten, but another choice of orbitals often changes a share by 10 to 60% of itself, and typically moves a centre by 0.1 eV, or by 0.3 for an early metal's d and 0.7 for a metal's p."}, "notes": ["Our DFT code projects the states on free atoms' orbitals, made orthogonal by Löwdin's method, and our own script averages over energy, so counts and shares are approximate.", "A shell's centre is the mean energy of the middle 80% of its filled states, over all its element's atoms, and its marks are the means around their 10% and 90% points. Its count includes its share of the bonds, so a formally empty shell has one too.", "Energies are from the valence-band top, and states are counted down to −17 eV. A shell may have gaps between its marks, so its centre is a mean and needn't be a level. Weight in a distant band can pull a mark far out, and the centre too.", "The shares of the highest filled and the lowest empty state are means over any states that are degenerate with them. Those within 0.3 eV can differ, since a flatter band nearby can outweigh that state.", "The rest of the states lies in shells that aren't named, such as most elements' outer s, or in no orbital, as between the atoms.", "These states are calculated without spin–orbit coupling, which would split Bi 6p, Br 4p and Te 5p, and could mix or swap the make-up of the band edges.", "The remaining notes are on the crystal's structure and ground state.", "The ground state's two gaps alone don't show whether spin–orbit coupling has inverted the bands.", "Without spin–orbit coupling, the gap in r²SCAN+rVV10 of a compound of Pb, Bi or Po can be far wider than the real one, as it is in PbTe and Bi₂Te₃.", "With spin–orbit coupling a gap in r²SCAN+rVV10 is usually too narrow, unless the bands are inverted, so it needn't be nearer the real one than the gap without."], "structure": {"cell": {"a": 4.269, "c": 12.949}, "sites": [["Bi", "1a", 0, 0, 0], ["Bi", "1b", "1/3", "2/3", 0.486], ["Te", "1a", 0, 0, 0.3516], ["Te", "1b", "1/3", "2/3", 0.8655], ["Br", "1c", "2/3", "1/3", 0.6312], ["Cl", "1c", "2/3", "1/3", 0.1282]], "relaxed_in": "r²SCAN+rVV10", "starting_structure": "a calculated one from the Open Quantum Materials Database"}, "values": {"filled_shells": {"Bi 6s": {"electrons_per_atom": 2.0, "centre_eV": -10.26, "lower_mark_eV": -12.3, "upper_mark_eV": -4.1}, "Bi 6p": {"electrons_per_atom": 2.4, "centre_eV": null, "lower_mark_eV": null, "upper_mark_eV": -1.0}, "Te 5s": {"electrons_per_atom": 1.9, "centre_eV": -10.28, "lower_mark_eV": -12.1, "upper_mark_eV": -7.2}, "Te 5p": {"electrons_per_atom": 4.2, "centre_eV": -1.79, "lower_mark_eV": -4.6, "upper_mark_eV": -0.7}, "Br 4p": {"electrons_per_atom": 5.4, "centre_eV": -2.4, "lower_mark_eV": -3.8, "upper_mark_eV": -0.9}, "Cl 3p": {"electrons_per_atom": 5.5, "centre_eV": -2.93, "lower_mark_eV": -4.2, "upper_mark_eV": -1.2}}, "shares_within_0.3_eV_of_the_valence_band_top_percent": {"Te 5p": 60, "Br 4p": 14, "Bi 6p": 11, "Bi 6s": 9, "Cl 3p": 4, "Te 5s": 1, "the rest": 2}, "shares_within_0.3_eV_of_the_conduction_band_bottom_percent": {"Bi 6p": 67, "Te 5p": 13, "Te 5s": 9, "Cl 3p": 1, "Bi 6s": 1, "Br 4p": 1, "the rest": 8}, "shares_of_the_highest_filled_state_percent": {"Te 5p": 66, "Bi 6s": 11, "Br 4p": 11, "Bi 6p": 5, "Cl 3p": 5, "Te 5s": 1, "the rest": 2}, "shares_of_the_lowest_empty_state_percent": {"Bi 6p": 74, "Te 5s": 12, "Te 5p": 5, "Cl 3p": 1, "Br 4p": 1, "Bi 6s": 1, "the rest": 8}}, "ground_state": {"method": "r²SCAN+rVV10", "program": "our DFT code", "energy_above_hull_meV_per_atom": 0, "magnetic_order": "none"}, "notes_on_the_results": {"notes": ["Part of Bi 6p lies far down, among the s bands, which pull its lower mark down to −9.4 eV, and can pull its centre too, which comes out at −3.36 eV, so neither is given as a value."]}, "run_times": {"this_property": ["Our DFT code, r²SCAN+rVV10 single point with density of states (6 atoms, 147 k-points, 1,125-point k-mesh for the density of states): 12 s on 16 vCPUs (AMD EPYC)."]}}